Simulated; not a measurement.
{"formula": "C18H14BrN3O2S", "space_group": "P-1", "property": "relaxed structure and formation energy", "method": {"name": "r²SCAN+rVV10", "program": "dft", "known_error": "On molecular and organic crystals with hydrogen in our tests, none with a Hubbard U, it put 14 formation energies 0.1 eV per atom below their measured enthalpies, and made volumes 5% too small, on average. Its competing phases and elements may have used any of our builds. Put on one zero, their energies agreed within 0.13 meV per atom in nine of ten, but about one magnetic run in fifty ended in another state."}, "notes": ["The hull is built from a list of measured and predicted phases of these elements, in the same method. Most of those were relaxed by a learned potential and then loosely by DFT, which in a few left the potential's cell as it was.", "The formation energy leaves out zero-point energy, which matters with so much hydrogen, and in our tests those of compounds rich in N–H bonds lay 0.06 to 0.19 eV per atom below their measured enthalpies.", "The cohesive energy is relative to free atoms, and not to free molecules.", "An organic compound can lie far above the hull and still keep, since its bonds change only over high barriers.", "The groups are judged by their atoms' distances, and leave out bonds to metals.", "A label such as C1 counts that element's sites, in the structure's order.", "The formation energy is relative to graphite, H₂ molecules, O₂ molecules, N₂ molecules, orthorhombic S₈ and solid Br₂.", "Our list of phases has no other structure of this formula, so none was compared.", "In a crystal of molecules, the gap in r²SCAN+rVV10 was typically 35 to 45% narrower than by G₀W₀ in our tests."], "structure": {"cell": {"a": 4.985, "b": 9.496, "c": 17.906, "alpha": 84.08, "beta": 82.02, "gamma": 88.69}, "sites": [["C", "2i", 0.0152, 0.3745, 0.3172], ["C", "2i", 0.0542, 0.5534, 0.6194], ["C", "2i", 0.1327, 0.6003, 0.7431], ["C", "2i", 0.178, 0.0764, 0.7022], ["C", "2i", 0.201, 0.137, 0.7711], ["C", "2i", 0.2164, 0.9587, 0.59], ["C", "2i", 0.2699, 0.4574, 0.6166], ["C", "2i", 0.2813, 0.2841, 0.9076], ["C", "2i", 0.3136, 0.8276, 0.0106], ["C", "2i", 0.3291, 0.3424, 0.9721], ["C", "2i", 0.3521, 0.5082, 0.7403], ["C", "2i", 0.3595, 0.8858, 0.0755], ["C", "2i", 0.3937, 0.1018, 0.8158], ["C", "2i", 0.422, 0.4356, 0.6765], ["C", "2i", 0.4359, 0.1679, 0.8826], ["C", "2i", 0.463, 0.7042, 0.4534], ["C", "2i", 0.4668, 0.7814, 0.5228], ["C", "2i", 0.4693, 0.7134, 0.9864], ["H", "2i", 0.0615, 0.4279, 0.4277], ["H", "2i", 0.0539, 0.2205, 0.7833], ["H", "2i", 0.1845, 0.3011, 0.3153], ["H", "2i", 0.1221, 0.3285, 0.8766], ["H", "2i", 0.1431, 0.8993, 0.4867], ["H", "2i", 0.1566, 0.8717, 0.9786], ["H", "2i", 0.2079, 0.4316, 0.9909], ["H", "2i", 0.239, 0.9755, 0.0943], ["H", "2i", 0.2698, 0.6482, 0.4582], ["H", "2i", 0.4055, 0.6358, 0.3251], ["H", "2i", 0.4349, 0.6681, 0.9355], ["H", "2i", 0.4699, 0.492, 0.787], ["H", "2i", 0.4709, 0.7821, 0.4034], ["H", "2i", 0.4628, 0.9823, 0.1991], ["O", "2i", 0.3155, 0.3899, 0.5522], ["O", "2i", 0.3705, 0.2395, 0.4324], ["N", "2i", 0.0047, 0.1245, 0.6564], ["N", "2i", 0.0283, 0.0581, 0.5925], ["N", "2i", 0.2637, 0.88, 0.5302], ["S", "2i", 0.3875, 0.9401, 0.6679], ["Br", "2i", 0.0246, 0.6945, 0.8317]], "relaxed_in": "r²SCAN+rVV10", "before_relaxation": {"source": "a measured one from the Crystallography Open Database", "space_group": "P-1", "cell": {"a": 5.115, "b": 9.579, "c": 18.426, "alpha": 87.29, "beta": 83.78, "gamma": 87.02}, "sites": [["C", "2i", 0.0149, 0.3664, 0.3156], ["C", "2i", 0.0564, 0.5597, 0.6239], ["C", "2i", 0.1263, 0.6126, 0.744], ["C", "2i", 0.1918, 0.0765, 0.6983], ["C", "2i", 0.218, 0.1374, 0.7673], ["C", "2i", 0.223, 0.9565, 0.5878], ["C", "2i", 0.2702, 0.4637, 0.6211], ["C", "2i", 0.2912, 0.2773, 0.9059], ["C", "2i", 0.3148, 0.834, 0.0165], ["C", "2i", 0.3349, 0.3324, 0.9718], ["C", "2i", 0.3453, 0.5205, 0.742], ["C", "2i", 0.3589, 0.8901, 0.0811], ["C", "2i", 0.4037, 0.1019, 0.8106], ["C", "2i", 0.4138, 0.446, 0.6802], ["C", "2i", 0.4417, 0.165, 0.8787], ["C", "2i", 0.4607, 0.6983, 0.4504], ["C", "2i", 0.4672, 0.7761, 0.5185], ["C", "2i", 0.469, 0.725, 0.9905], ["H", "2i", 0.0389, 0.4267, 0.4163], ["H", "2i", 0.0943, 0.2074, 0.7826], ["H", "2i", 0.1577, 0.3021, 0.3143], ["H", "2i", 0.1581, 0.3171, 0.8799], ["H", "2i", 0.1687, 0.8893, 0.4937], ["H", "2i", 0.1788, 0.8711, 0.9907], ["H", "2i", 0.2307, 0.4081, 0.9899], ["H", "2i", 0.2537, 0.9662, 0.0983], ["H", "2i", 0.3012, 0.6469, 0.4534], ["H", "2i", 0.4412, 0.617, 0.3217], ["H", "2i", 0.4415, 0.6887, 0.9461], ["H", "2i", 0.4438, 0.5093, 0.7816], ["H", "2i", 0.4625, 0.7634, 0.4084], ["H", "2i", 0.4781, 0.971, 0.2041], ["O", "2i", 0.3173, 0.3949, 0.5574], ["O", "2i", 0.3727, 0.2456, 0.4382], ["N", "2i", 0.0149, 0.1232, 0.6556], ["N", "2i", 0.0361, 0.0545, 0.5914], ["N", "2i", 0.2708, 0.8757, 0.5278], ["S", "2i", 0.3988, 0.9414, 0.6619], ["Br", "2i", 0.0245, 0.7154, 0.8288]]}}, "values": {"formation_energy_eV_per_atom": -0.054, "energy_above_hull_meV_per_atom": 289, "cohesive_energy_eV_per_atom": 5.08, "band_gap_eV": 2.48, "gap_is_direct": false, "least_direct_gap_eV": 2.5, "density_g_per_cm3": 1.66, "volume_Å3_per_atom": 10.7, "magnetic_order": "none", "covalent_groups_of_non_metals_per_formula_unit": {"C18H14BrN3O2S": 1}, "dimensions_of_bonding": 0, "is_polar": false, "nearest_neighbours_Å": {"H–N": 1.05, "C–H": 1.08, "C–O": 1.22, "C–N": 1.32, "C–C": 1.35, "C–S": 1.73, "C–Br": 1.91}, "neighbours": {"C1, C2, C5, C8, C9, C10, C11, C12, C13, C14 and C18": "1 H at 1.08 to 1.09 Å and 2 C at 1.35 to 1.45 Å (C–C–C 119 to 126°)", "C3": "2 C at 1.38 and 1.39 Å (121° apart) and 1 Br at 1.91 Å", "C4": "1 N at 1.32 Å, 1 C at 1.43 Å (N–C–C 122°) and 1 S at 1.75 Å", "C6": "2 N at 1.32 and 1.36 Å (121° apart) and 1 S at 1.73 Å", "C7": "1 O at 1.37 Å and 2 C at 1.39 Å", "C15": "3 C (1 at 1.40, 1 at 1.41 and 1 at 1.45 Å)", "C16": "2 H at 1.10 Å (107° apart), 1 O at 1.40 Å and 1 C at 1.51 Å (O–C–C 109°)", "C17": "1 O at 1.22 Å, 1 N at 1.37 Å and 1 C at 1.51 Å", "H1, H2, H3, H4, H6, H7, H8, H9, H10, H11, H12, H13 and H14": "1 C at 1.08 to 1.10 Å", "H5": "1 N at 1.05 Å, facing 1 N at 1.76 Å (N–H···N 174°)", "O1": "2 C at 1.37 and 1.40 Å (116° apart)", "O2": "1 C at 1.22 Å", "N1 and N2": "1 C at 1.32 Å and 1 N at 1.35 Å (C–N–N 113°)", "N3": "1 H at 1.05 Å and 2 C at 1.36 and 1.37 Å (C–N–C 123°)", "S": "2 C at 1.73 and 1.75 Å (86° apart)", "Br": "1 C at 1.91 Å"}, "lowest_mixture_of_other_formulas": [{"formula": "C", "share_of_atoms": 0.453}, {"formula": "(NH4)2S", "space_group": "Fm-3m", "share_of_atoms": 0.165, "formation_energy_eV_per_atom": -0.377, "structure_is_from": "OQMD"}, {"formula": "NH4Br", "space_group": "P-43m", "share_of_atoms": 0.154, "formation_energy_eV_per_atom": -0.6, "structure_is_from": "the Materials Project"}, {"formula": "(NH4)2CO3·H2O", "space_group": "Pnma", "share_of_atoms": 0.145, "formation_energy_eV_per_atom": -0.855, "structure_is_from": "OQMD"}, {"formula": "H2O", "space_group": "R-3", "share_of_atoms": 0.051, "formation_energy_eV_per_atom": -1.067, "structure_is_from": "the Materials Project"}, {"formula": "(NH4)2S5", "space_group": "P2_1/c", "share_of_atoms": 0.032, "formation_energy_eV_per_atom": -0.3, "structure_is_from": "the Materials Project"}], "energy_above_that_mixture_meV_per_atom": 289}, "measured": ["Measured at 292 K: a = 5.115 Å, b = 9.579 Å, c = 18.426 Å, α = 87.29°, β = 83.78° and γ = 87.02° (Song et al., Acta Crystallographica E, 2005; COD 2205795). The relaxed volume is 6.8% smaller. In the measured cell, the relaxed fractional coordinates put every atom but H within 0.21 Å of its measured place, and every H within 0.29 Å. A measured place of H is often rough, above all where it was found with X-rays, which hardly see H and put it too near the atom that it is bonded to."], "notes_on_the_results": {"notes": ["DFT reaches this structure both by itself and after a learned potential has taken the relaxation's first steps. No distortion of lower symmetry was looked for, except any that an order of spins or orbitals brings, so the crystal may be unstable against one.", "Its volume ends 7% smaller than in the measured structure from which it began. The calculation leaves out thermal and zero-point expansion.", "The strongest bonds, judged by their lengths, form separate C₁₈H₁₄O₂N₃SBr groups, and the shortest contact between those is H–N at 1.76 Å. Between atoms other than H it is N–N at 2.81 Å.", "No moments survive from a start with parallel spins.", "The band gap is indirect, from the zone-boundary point k = (0.5, 0.5, 0) to the zone-boundary point k = (0.5, 0.5, 0.5). At their nearest, the two edges' k-points lie 0.18 Å⁻¹ apart. The least direct gap lies at a point near k = (−0.48, 0.27, 0.25). Here k is in the reciprocal axes of the conventional cell."]}, "run_times": {"relaxation_and_ground_state": ["The learned potential PET-MAD, first guess at the structure, which DFT may not use (78 atoms): 56 s on 4 vCPUs (AMD EPYC).", "r²SCAN+rVV10 single point, 2 runs (78 atoms, 12 k-points, spin-polarised): 22 to 31 s each on 16 vCPUs (Intel Xeon).", "r²SCAN+rVV10 relaxation, 5 runs (78 atoms): from 11 s (8 k-points, 2 steps) to 89 s (12 k-points, 15 steps) on 16 vCPUs (Intel Xeon), summing to 3.5 min.", "r²SCAN+rVV10 single point with band energies, 2 runs (78 atoms, 18 k-points): 31 s (bands at 53 k-points) and 54 s (bands at 81 k-points) on 16 vCPUs (Intel Xeon).", "Together these used 96 vCPU-minutes."]}}